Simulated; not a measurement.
{"title": "SiH₃* + H* → SiH₂* + H₂(g), at an atom of a step's edge and a top atom bonded to it (Si–SiH₃ and C–H) on otherwise H-covered 4H-SiC(000-1) with bilayer steps", "sort": "elimination from an adsorbed fragment", "process": "epitaxy on 4H-SiC from the vapour, or its doping, pretreatment or contamination", "equation": "SiH₃* + H* → SiH₂* + H₂(g)", "surface": "H-covered 4H-SiC(000-1) with bilayer steps: the face that ends in C, with a strip of the top bilayer, four zigzag chains wide, that runs along ⟨11-20⟩ and repeats every eight. The slab is two atomic layers thinner between the strips. The site is at the edge that ends in atoms with one dangling bond each. At the other edge, a top atom of Si is bonded to the lower terrace, and one of C bears two H. The terraces are far narrower than an off-axis wafer's, and only one of the polytype's two sorts of bilayer is on top. Each dangling bond bears H, except at the reacting site. The site is an atom of a step's edge and a top atom bonded to it (Si and C), of which the first bears SiH₃ and the second H. In the equation, * marks a group on the surface.", "series": [{"series": "elimination from an adsorbed fragment, as the site changes (reaction: SiH₃* + H* → SiH₂* + H₂(g); crystal: 4H-SiC; face: (000-1) with bilayer steps; cover of the other sites: H)", "what_changes": "the site", "here": "at an atom of a step's edge and a top atom bonded to it (Si–SiH₃ and C–H)"}, {"series": "elimination from an adsorbed fragment, as the reaction changes (crystal: 4H-SiC; face: (000-1) with bilayer steps; cover of the other sites: H; site: an atom of a step's edge and a top atom bonded to it)", "what_changes": "the reaction", "here": "SiH₃* + H* → SiH₂* + H₂(g), at an atom of a step's edge and a top atom bonded to it (Si–SiH₃ and C–H)"}, {"series": "elimination from an adsorbed fragment, as the face changes (reaction: SiH₃* + H* → SiH₂* + H₂(g); crystal: 4H-SiC; cover of the other sites: H; site: an atom of a step's edge and a top atom bonded to it)", "what_changes": "the face", "here": "(000-1) with bilayer steps, at an atom of a step's edge and a top atom bonded to it (Si–SiH₃ and C–H)"}], "method": {"slab": "The slab has 6 atomic layers, and was built at the bulk's r²SCAN+rVV10 lattice constants. Its lowest two layers are held, as is the underside's ending of H. The top's reconstruction and cover were chosen, and weren't tested against others. For this record DFT relaxed all but the 96 held atoms of the slab's 235 (Si₈₁C₈₀H₇₄), in a periodic cell of 12.30 by 21.30 Å at 90° (2.62 nm²) that is 22.5 Å high.", "dft": "Plane-wave PAW DFT in our DFT code, with a cutoff of 510 eV (around which the plane waves fade out), the single k-point (0.25, 0.25), Gaussian smearing of 0.02 eV and a dipole correction. Each gas is one molecule in a box, at the same cutoff. Structures were converged on r²SCAN+rVV10's own forces, to 0.03 eV/Å unless a doubt says otherwise, by our optimiser, in which a learned potential only chooses the next point. Each energy is then a single point with a search for lower electronic states, magnetic ones included. The values in HSE06-D3(BJ), rev-vdW-DF2, RPBE and ωB97M-V are such single points on r²SCAN+rVV10's structures, and not those methods' own minima or saddles. RPBE has no dispersion term, so can put a state that dispersion binds, as it does a large adsorbed molecule, far too high.", "search": "Paths were searched with the potential PET-MAD (PET-MAD-S 1.6, learned from r²SCAN without spin), with D3(BJ) added. From 6 choices of reacting atoms it relaxed 95 poses with the bonds half made, tried to climb from 4 of them to saddles, and drove the bonds from 10 other starts, and found 11 paths, repeats included. The choices were of these sorts: the group's H leaves with the other site's H; the group's H leaves with the other site's H, and its Si atom bonds to that site. 3 of the lowest paths were then tried in DFT. The record gives one that runs downhill from the gas if there is one, and otherwise the lowest, preferring those without side reactions. Each saddle has a negative curvature in DFT, and was followed down on both sides. A lower path, or another reaction altogether, may exist.", "clusters": "A value “on a cluster” is the slab's in ωB97M-V, plus the named method's less ωB97M-V's on C3H16Si4, which is cut from each structure around the reacting atoms, with H on its 10 cut bonds. A gas is its own cluster. Those runs are our DFT code's, all-electron and scalar-relativistic, with the functionals in x2c-TZVPPall with added diffuse functions, and with no counterpoise correction. CCSD(T) is on restricted Hartree–Fock orbitals, with a frozen core and frozen natural orbitals, in x2c-TZVPPall, and MP2 adds the step to x2c-QZVPPall with diffuse functions, without extrapolating. Whatever the cluster leaves out, such as most of a molecule's binding by dispersion, stays the hybrid's. As a test of the cut, the change from r²SCAN+rVV10 to ωB97M-V in the barrier differs by 0.06 eV between cluster and slab, or 2% of that value.", "zero_point_terms": "They are harmonic, from the vibrations of 10 atoms at and around the reacting bonds, with all the others held. Each is for r²SCAN+rVV10's own states, and needn't suit a method whose value is between others."}, "known_errors": ["This sort of step hasn't been checked against measurements. Where 17 of our saddles' energies from the gas were set against experiments, mostly for small molecules on silicon and metals, r²SCAN+rVV10 was off by 0.38 eV on average (70% of their mean size), and too low in 16. On the same structures the error was 0.30 eV (55%) in rev-vdW-DF2, 0.28 eV (51%) in RPBE.", "In 94 random steps of this kind, a second search with two to four times the tries found a path more than 0.1 eV lower, or one with no barrier, in 6, where barriers averaged 1.0 eV. Six slower ones hadn't ended, and neither search can find a mechanism that wasn't among its routes.", "On our structures, mostly of non-metals, VASP's single points repeated 133 of r²SCAN+rVV10's barriers to 0.008 eV on average (1% of their mean size), and 159 reaction energies to 0.012 eV (1%). A finer k-mesh moved such values by under 0.01 eV on average (under 1%), and by 0.17 eV at most.", "Energies are electronic ones, extrapolated to no smearing, with no zero-point, thermal or entropy terms and no spin–orbit coupling. They hold for this slab and coverage, and the slab's size wasn't varied for this case."], "reacting_bonds": {"site_and_mechanism": "the group's H leaves with the other site's H, and its Si atom bonds to that site", "bonds_to_form": ["H235–H231", "Si232–C2"], "bonds_to_break": ["Si232–H235", "C2–H231"]}, "outcome": "One saddle was found on the path.", "values": [{"quantity": "barrier", "definition": "The energy of the saddle less that of the surface before the step.", "eV": {"r²SCAN+rVV10": 3.75, "CCSD(T) on a cluster": 4.11, "HSE06-D3(BJ)": 3.83, "rev-vdW-DF2": 3.66, "RPBE": 3.62, "ωB97M-V": 4.07}, "agreement": "The slab's 4 methods with dispersion span 0.41 eV, or 11% of r²SCAN+rVV10's value.", "zero_point_term_to_add_eV": {"r²SCAN+rVV10": -0.14}}, {"quantity": "reverse barrier", "definition": "The energy of the saddle less that of the path's end.", "eV": {"r²SCAN+rVV10": 1.72, "CCSD(T) on a cluster": 1.99, "HSE06-D3(BJ)": 1.73, "rev-vdW-DF2": 1.73, "RPBE": 1.79, "ωB97M-V": 1.96}, "agreement": "The slab's 4 methods with dispersion span 0.24 eV, or 14% of r²SCAN+rVV10's value.", "zero_point_term_to_add_eV": {"r²SCAN+rVV10": 0.02}}, {"quantity": "reaction energy", "definition": "The energy of the products apart less that of the surface before the step. It's negative where the step releases energy. The surface after was relaxed from this path's end, and may not be in its lowest form.", "eV": {"r²SCAN+rVV10": 2.08, "CCSD(T) on a cluster": 2.18, "HSE06-D3(BJ)": 2.18, "rev-vdW-DF2": 1.99, "RPBE": 1.8, "ωB97M-V": 2.18}, "agreement": "The slab's 4 methods with dispersion agree on the sign, and span 0.19 eV, or 9% of r²SCAN+rVV10's value. RPBE, without dispersion, has the same sign as r²SCAN+rVV10.", "zero_point_term_to_add_eV": {"r²SCAN+rVV10": -0.22}}, {"quantity": "reaction energy before anything leaves", "definition": "The energy of the path's end less that of the surface before the step.", "eV": {"r²SCAN+rVV10": 2.03, "CCSD(T) on a cluster": 2.12, "HSE06-D3(BJ)": 2.11, "rev-vdW-DF2": 1.94, "RPBE": 1.83, "ωB97M-V": 2.11}, "agreement": "The slab's 4 methods with dispersion agree on the sign, and span 0.17 eV, or 8% of r²SCAN+rVV10's value. RPBE, without dispersion, has the same sign as r²SCAN+rVV10.", "zero_point_term_to_add_eV": {"r²SCAN+rVV10": -0.16}}, {"quantity": "desorption energy of what leaves", "definition": "The energy of the products apart less that of the path's end. It includes the surface's relaxation afterwards, and no barrier to it was searched for.", "eV": {"r²SCAN+rVV10": 0.05, "CCSD(T) on a cluster": 0.06, "HSE06-D3(BJ)": 0.08, "rev-vdW-DF2": 0.05, "RPBE": -0.03, "ωB97M-V": 0.07}, "agreement": "The slab's 4 methods with dispersion agree on the sign, and span 0.03 eV.", "zero_point_term_to_add_eV": {"r²SCAN+rVV10": -0.06}}], "rate_constants": {"about": "log₁₀ of rates in s⁻¹ over one saddle at one site, by harmonic transition-state theory. Each takes its method's energies, and r²SCAN+rVV10's quantum vibrations of the atoms that the zero-point terms cover, with those under 50 cm⁻¹ raised to that. The spread is that of the methods with dispersion. It isn't the whole error, since tunnelling, other paths, anharmonic motion and the other atoms' entropy are left out. None is given where a barrier is too low for the theory, or from a molecule that the method binds by under 3kT. They haven't been checked against measurements, and aren't rates of growth or etching.", "tables": [{"of": "From the surface before the step over the saddle.", "rates": [{"celsius": 1100, "log10_per_second": {"r²SCAN+rVV10": -0.4, "CCSD(T) on a cluster": -1.7, "HSE06-D3(BJ)": -0.7, "rev-vdW-DF2": -0.1, "RPBE": 0.0, "ωB97M-V": -1.6}, "spread_in_decades": 1.6}, {"celsius": 1350, "log10_per_second": {"r²SCAN+rVV10": 1.7, "CCSD(T) on a cluster": 0.5, "HSE06-D3(BJ)": 1.4, "rev-vdW-DF2": 1.9, "RPBE": 2.0, "ωB97M-V": 0.7}, "spread_in_decades": 1.4}, {"celsius": 1600, "log10_per_second": {"r²SCAN+rVV10": 3.2, "CCSD(T) on a cluster": 2.2, "HSE06-D3(BJ)": 3.0, "rev-vdW-DF2": 3.4, "RPBE": 3.5, "ωB97M-V": 2.3}, "spread_in_decades": 1.2}]}]}, "states": {"about": "All of these are r²SCAN+rVV10's, unless a key names another method. An atom's number is its place in the cell, and a bonded neighbour is any atom within about 1.3 times the sum of the covalent radii, which at a saddle can be a mere contact. Energies count from the surface before the step, with any arriving gas far away. An imaginary wavenumber is from DFT's curvature along a direction that the optimiser's model gave, so its size is a lower limit. Stiff vibrations are the harmonic ones above 1300 cm⁻¹, of the atoms around the reacting bonds alone. A slab's gap and edges are those of the whole thin slab at its k-points, surface states and underside included, so they aren't the material's own. Those points omit Γ, so they can overstate even the slab's gap, and serve only to compare states. Where a molecule has no bound empty level, its LUMO is a state of its box. The dipole is the whole cell's, and is positive where its positive end is on top.", "in_order": [{"state": "the surface before the step", "is": "a minimum", "energy_eV": 0.0, "lengths_Å": {"H235–H231": 3.81, "Si232–C2": 3.34, "Si232–H235": 1.49, "C2–H231": 1.1}, "stiff_vibrations_per_cm": [2149, 2157, 2196, 2200, 3006], "bonded_neighbours_Å": {"C2": "H231 1.10, Si18 1.87, Si19 1.88, Si22 1.88", "H231": "C2 1.10", "Si232": "H235 1.49, H233 1.49, H234 1.50, Si19 2.38", "H235": "Si232 1.49"}, "bader_charges_e": {"C2": -2.19, "H231": 0.01, "Si232": 1.87, "H235": -0.69}, "gap_eV": {"r²SCAN+rVV10": 3.28, "HSE06-D3(BJ)": 3.89}, "band_edges_from_the_vacuum_eV": {"r²SCAN+rVV10": {"highest_filled": -4.62, "lowest_empty": -1.34}, "HSE06-D3(BJ)": {"highest_filled": -5.03, "lowest_empty": -1.14}}, "dipole_e_Å": 2.36}, {"state": "the path's start", "is": "a minimum", "energy_eV": 0.03, "lengths_Å": {"H235–H231": 2.77, "Si232–C2": 3.35, "Si232–H235": 1.49, "C2–H231": 1.1}}, {"state": "the saddle", "is": "a saddle", "energy_eV": 3.75, "lengths_Å": {"H235–H231": 1.13, "Si232–C2": 1.94, "Si232–H235": 1.76, "C2–H231": 1.4}, "angles_deg": {"Si232–H235–H231": 69, "C2–H231–H235": 150, "H235–Si232–C2": 82, "H231–C2–Si232": 59}, "imaginary_wavenumber_per_cm": 1445, "stiff_vibrations_per_cm": [1499, 1690, 2159, 2187, 2261], "bonded_neighbours_Å": {"C2": "H231 1.40, Si18 1.89, Si22 1.89, Si232 1.94, Si19 1.99", "H231": "C2 1.40, Si232 1.71", "Si232": "H233 1.47, H234 1.48, H231 1.71, H235 1.76, C2 1.94, Si19 2.33", "H235": "Si232 1.76"}, "bader_charges_e": {"C2": -2.64, "H231": 0.17, "Si232": 2.49, "H235": -0.51}, "gap_eV": {"r²SCAN+rVV10": 2.88, "HSE06-D3(BJ)": 3.42}, "dipole_e_Å": 2.24}, {"state": "the path's end", "is": "a minimum", "energy_eV": 2.03, "lengths_Å": {"H235–H231": 0.74, "Si232–C2": 1.9, "Si232–H235": 3.69, "C2–H231": 3.17}, "stiff_vibrations_per_cm": [2143, 2156, 2218, 4383], "bonded_neighbours_Å": {"C2": "Si22 1.86, Si18 1.87, Si19 1.89, Si232 1.90", "H231": "H235 0.74", "Si232": "H233 1.48, H234 1.49, C2 1.90, Si19 2.26", "H235": "H231 0.74"}, "bader_charges_e": {"C2": -2.92, "H231": 0.0, "Si232": 1.99, "H235": -0.01}, "gap_eV": {"r²SCAN+rVV10": 3.11, "HSE06-D3(BJ)": 3.71}, "dipole_e_Å": 2.32}, {"state": "the surface after the step", "is": "a minimum", "lengths_Å": {"Si232–C2": 1.89}, "stiff_vibrations_per_cm": [2143, 2155, 2217], "bonded_neighbours_Å": {"C2": "Si22 1.86, Si18 1.87, Si19 1.89, Si232 1.89", "Si232": "H233 1.48, H234 1.49, C2 1.89, Si19 2.26"}, "bader_charges_e": {"C2": -2.92, "Si232": 1.99}, "gap_eV": {"r²SCAN+rVV10": 3.09, "HSE06-D3(BJ)": 3.69}, "band_edges_from_the_vacuum_eV": {"r²SCAN+rVV10": {"highest_filled": -4.56, "lowest_empty": -1.47}, "HSE06-D3(BJ)": {"highest_filled": -4.93, "lowest_empty": -1.24}}, "dipole_e_Å": 2.32}, {"state": "the leaving gas", "is": "a molecule of H₂", "lengths_Å": {"H235–H231": 0.74}, "stiff_vibrations_per_cm": [4429], "bonded_neighbours_Å": {"H231": "H235 0.74", "H235": "H231 0.74"}, "bader_charges_e": {"H231": 0.0, "H235": 0.0}, "homo_lumo_gap_eV": {"r²SCAN+rVV10": 10.91, "HSE06-D3(BJ)": 11.49}}]}, "structures": {"about": "Positions in Å of the reacting groups and the atoms that hold them, with the vacuum along +z. The slab is periodic in its plane, so two bonded atoms may be printed a cell apart. The minima and saddles are r²SCAN+rVV10's.", "the path's start": "C2 4.61 9.75 13.12; Si18 3.08 8.88 12.51; Si19 6.15 8.86 12.55; Si22 4.61 11.53 12.52; H231 4.59 9.76 14.22; Si232 6.14 6.88 13.90; H233 5.78 5.55 13.33; H234 7.47 6.72 14.55; H235 5.17 7.16 15.00", "the saddle": "C2 4.56 9.75 13.19; Si18 3.05 8.87 12.47; Si19 6.19 8.79 12.54; Si22 4.61 11.53 12.55; H231 4.19 9.97 14.52; Si232 5.13 8.55 14.60; H233 4.24 7.42 14.94; H234 6.25 8.87 15.52; H235 4.15 9.62 15.59", "the path's end": "C2 4.59 9.74 13.15; Si18 3.07 8.89 12.47; Si19 6.16 8.92 12.49; Si22 4.60 11.51 12.59; H231 3.36 10.66 15.93; Si232 5.15 8.50 14.48; H233 4.10 7.60 15.00; H234 5.93 9.04 15.63; H235 3.10 10.69 16.62"}, "run_times": ["relaxations with the learned potential PET-MAD and D3(BJ) (235 atoms): 93 s on 8 vCPUs (Intel Xeon).", "search for the step's paths with the learned potential PET-MAD and D3(BJ) (235 atoms): 3,604 s on 16 vCPUs (Intel Xeon).", "r²SCAN+rVV10 relaxation in our DFT code, with the learned potential PET-MAD choosing the steps, 2 runs (233 to 235 atoms): 116 to 128 s each on 16 vCPUs (AMD EPYC, AMD EPYC 9755).", "r²SCAN+rVV10 single point in our DFT code, with a search for lower electronic states, 6 runs (233 to 235 atoms): 178 to 699 s each on 16 vCPUs (AMD EPYC, AMD EPYC 9755, Intel Xeon).", "r²SCAN+rVV10 search for saddles and their ends in our DFT code, with the learned potential PET-MAD choosing the steps (235 atoms): 10,154 s on 16 vCPUs (AMD EPYC 9755).", "r²SCAN+rVV10 relaxation of a molecule in our DFT code, with the learned potential PET-MAD choosing the steps (2 atoms): 17 s on 8 vCPUs (Intel Xeon).", "r²SCAN+rVV10 single point of a molecule in our DFT code, with a search for lower electronic states (2 atoms): 28 s on 8 vCPUs (Intel Xeon).", "rev-vdW-DF2 single point of a molecule in our DFT code, with a search for lower electronic states (2 atoms): 16 s on 8 vCPUs (Intel Xeon).", "RPBE single point of a molecule in our DFT code, with a search for lower electronic states (2 atoms): 9 s on 8 vCPUs (Intel Xeon).", "HSE06-D3(BJ) single point of a molecule in our DFT code, with a search for lower electronic states (2 atoms): 13 s on 8 vCPUs (Intel Xeon).", "ωB97M-V single point of a molecule in our DFT code, with a search for lower electronic states (2 atoms): 41 s on 8 vCPUs (Intel Xeon).", "rev-vdW-DF2 single point in our DFT code, with a search for lower electronic states (235 atoms): 92 s on 16 vCPUs (AMD EPYC).", "RPBE single point in our DFT code, with a search for lower electronic states (235 atoms): 101 s on 16 vCPUs (Intel Xeon).", "HSE06-D3(BJ) single point in our DFT code, with a search for lower electronic states (235 atoms): 1,243 s on 16 vCPUs (AMD EPYC).", "a run of our DFT code that needed more memory, 2 runs (233 to 235 atoms): 1,135 to 1,770 s each on 16 vCPUs (AMD EPYC).", "ωB97M-V single point in our DFT code, with a search for lower electronic states (235 atoms): 3,395 s on 32 vCPUs (AMD EPYC 9755).", "rev-vdW-DF2 single points on 3 structures in our DFT code, with a search for lower electronic states (235 atoms): 392 s on 16 vCPUs (Intel Xeon).", "RPBE single points on 3 structures in our DFT code, with a search for lower electronic states (235 atoms): 492 s on 16 vCPUs (Intel Xeon).", "HSE06-D3(BJ) single points on 3 structures in our DFT code, with a search for lower electronic states (235 atoms): 3,290 s on 16 vCPUs (Intel Xeon).", "ωB97M-V single points on 3 structures in our DFT code, with a search for lower electronic states (235 atoms): 9,538 s on 32 vCPUs (Intel Xeon).", "r²SCAN+rVV10 force constants by finite differences in our DFT code, 4 runs (233 to 235 atoms): 874 to 1,227 s each on 16 vCPUs (AMD EPYC, Intel Xeon).", "r²SCAN+rVV10 force constants by finite differences in our DFT code (2 atoms): 38 s on 8 vCPUs (Intel Xeon).", "single points of a molecule or a capped cluster in HSE06-D3(BJ), ωB97M-V, r²SCAN+rVV10, in a triple-zeta basis, in our DFT code, 5 runs (2 to 23 atoms): 5 to 25 s each on 8 vCPUs (Intel Xeon).", "CCSD(T) of a molecule or a capped cluster in a triple-zeta basis, with MP2 in a quadruple-zeta one, in our DFT code, 4 runs (21 to 23 atoms): 74 to 187 s each on 16 vCPUs (AMD EPYC, Intel Xeon).", "CCSD(T) of a molecule or a capped cluster in a triple-zeta basis, with MP2 in a quadruple-zeta one, in our DFT code (2 atoms): 4 s on 8 vCPUs (Intel Xeon)."]}